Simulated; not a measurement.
{"formula": "RhGeTe", "space_group": "Pbca", "property": "point defect", "of": {"defect": "Ge vacancy"}, "method": {"name": "DD-RSH-CAM supercell at one k-point, with the atoms held where r²SCAN left them after a search in PBEsol, and corrected for its size", "program": "VASP 6.6.1, with our DFT code for the band gap and the permittivities, and pydefect 0.10.1 for the correction"}, "notes": ["Charges from +2 to −4 were calculated, in a supercell of 96 atoms whose images lie 12.8 Å apart. There, at one mean-value k-point, away from Γ, VASP relaxed 15 defect structures with PBEsol, and then, with r²SCAN, the best at each charge that the defect held. A relaxation stops, often at its first step in the second functional, once it is predicted to gain under 4 meV more in the first or 8 meV in the second, and that gain is counted. One that runs out of steps may have up to 50 meV left. The size correction (after Kumagai and Oba) uses a static permittivity of 26 to 29 by axis, from our DFT code's perturbation theory with r²SCAN. That functional gives this crystal a direct gap of only 0.49 eV, so the permittivity is a rough one, from a coarse k-mesh that avoids the points of high symmetry.", "VASP then ran DD-RSH-CAM on three of the defect's structures and on the perfect cell, with the atoms held. Those are the states that were stable in r²SCAN or might become so, and the hybrid hasn't tested any other charge. The valence-band top is the perfect cell's highest level, moved by r²SCAN's step from its k-point to the true top, and the gap of 0.5 eV is DD-RSH-CAM's by our DFT code. These values leave out spin–orbit coupling, which hardly changes the ground state's gap. DD-RSH-CAM's share of exact exchange falls from 100% at short range to 4% at long range, which is the inverse of the crystal's electronic permittivity, and is half way between at 0.4 Å. Where a band edge is made of d levels whose shell isn't full, DD-RSH-CAM's gap can be far too wide: by 1 to 3 eV in the monoxides from MnO to NiO (Liu et al., 2020, J. Phys.: Condens. Matter 32, 015502). In our tests it is 0.7 eV too wide in TiO₂, whose shell is empty, and in LiCoO₂, whose cobalt has no moment, it is 6.5 eV where HSE06 gives 4.2.", "Each charge's spin was chosen at a k-point that splits degenerate levels, and in PBEsol unless another came close there, so a higher one may be the true one."], "caution": "Some of these results are doubtful; see the notes after them.", "values": {"host_band_gap_eV": 0.5, "stable_charges": [0, -1, -2], "transition_levels": [{"charges": "0/-1", "above_valence_band_eV": 0.45, "below_conduction_band_eV": 0.05}, {"charges": "-1/-2", "above_valence_band_eV": 0.49, "below_conduction_band_eV": 0.01}]}, "structure": {"cell": {"a": 6.39, "b": 6.423, "c": 11.611}, "sites": [["Rh", "8c", 0.0035, 0.1126, 0.1105], ["Ge", "8c", 0.1549, 0.7322, 0.5699], ["Te", "8c", 0.1161, 0.5022, 0.8261]], "relaxed_in": "r²SCAN", "starting_structure": "a calculated one from the Materials Project"}, "ground_state": {"method": "r²SCAN", "program": "our DFT code", "energy_above_hull_meV_per_atom": 0, "magnetic_order": "none"}, "notes_on_the_results": {"notes": ["Those differ slightly, which adds to the error of any difference between the runs, and can by itself fail a check.", "As the Fermi level rises through the gap, the defect's charge goes from 0 to −1, then −2. (0/−1) lies 0.45 eV above the valence-band top and 0.05 eV below the conduction-band bottom. (−1/−2) lies 0.49 eV above the valence-band top and 0.01 eV below the conduction-band bottom. No positive state was found to be stable in the gap.", "Counting from the valence-band top, the study from r²SCAN's energies, in HSE06's gap of 0.7 eV, has no level in the gap.", "At a charge of 0, its 3 nearest Rh (at first 2.45 Å away) move about 0.15 Å outwards, and its nearest Te (at first 2.73 Å away) moves about 0.3 Å inwards. At a charge of −1, with one unpaired electron and 45% of the atoms' spin on two Rh, its 3 nearest Rh (at first 2.45 Å away) move about 0.15 Å outwards, and its nearest Te (at first 2.73 Å away) moves about 0.25 Å inwards. At a charge of −2, with two unpaired electrons and 49% of the atoms' spin on two Rh, its 3 nearest Rh (at first 2.45 Å away) move about 0.15 Å outwards, and its nearest Te (at first 2.73 Å away) moves about 0.25 Å inwards.", "That near the conduction-band bottom, and at so high a charge, (−1/−2) may not lie in the gap at all, given the error of the correction for the cell's size.", "The charge −1 is stable by only 0.02 eV, which is within this method's error, so it may not be stable at all.", "The remaining notes are on the crystal's structure and ground state.", "The ground state's band edges weren't searched for again with spin–orbit coupling, so its gap with that may be too wide.", "In r²SCAN, a gap as narrow as this crystal's is often half the real one, or less."], "on_the_method": {"known_error": "This sort of defect wasn't checked systematically, but donors' levels deeper than 0.1 eV were 0.4 eV from measured ones on average, and anion vacancies' 0.2 eV."}}, "run_times": {"this_property": ["Our DFT code, r²SCAN DFPT permittivity and Born charges with their ground state (24 atoms, 90 k-points, further k-points of its own for the field's response): 3.7 min on 16 vCPUs (AMD EPYC).", "Our DFT code, RPA@r²SCAN dielectric matrix at one q-point with its ground state (24 atoms, 2 k-points, 1,988 empty bands, 150 eV screening cutoff): 1.8 min on 16 vCPUs (AMD EPYC).", "Our DFT code, DD-RSH-CAM single point, 2 runs (24 atoms, 54 k-points): 5.7 to 5.9 min each on 32 vCPUs (AMD EPYC).", "Our DFT code, DD-RSH-CAM's screened stand-in single point with band energies (24 atoms, 54 k-points, bands at 5 k-points): 8.4 min on 32 vCPUs (AMD EPYC).", "Our DFT code, r²SCAN single point (24 atoms, 18 k-points): 15 s on 4 vCPUs (Intel Xeon 6975P-C).", "Our DFT code, HSE06 single point with band energies (24 atoms, 54 k-points, bands at 5 k-points): 7.0 min on 32 vCPUs (AMD EPYC).", "Our DFT code, HSE06 single point (24 atoms, 54 k-points): 3.8 min on 32 vCPUs (AMD EPYC).", "Our DFT code, r²SCAN single point with band energies (24 atoms, 75 k-points, bands at 4 k-points): 35 s on 4 vCPUs (Intel Xeon 6975P-C).", "Our DFT code, r²SCAN DFPT permittivity and Born charges with their ground state (24 atoms, 18 k-points): 9.4 min on 16 vCPUs (AMD EPYC).", "Our DFT code, r²SCAN DFPT Γ-point phonons with their ground state (24 atoms, 18 k-points): 90 min on 16 vCPUs (AMD EPYC).", "pydefect, finite-size charge corrections, 20 runs: 2 to 4 s each on 4 vCPUs, summing to 53 s.", "Its runs, timed or not, include those on the perfect crystal, and the semilocal search for the defect's structures."]}}